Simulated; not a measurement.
{"formula": "C3H5N7O5", "space_group": "P2_1", "property": "electric field gradients and quadrupole couplings", "method": {"name": "r²SCAN+rVV10", "program": "dft", "known_error": "In our tests on 74 crystals, 83 quadrupole couplings of various elements lay typically 10% from the measured ones, and within 25% four times in five, though small ones can be far off."}, "notes": ["The gradients are for atoms at rest. Vzz is the tensor's principal value of largest size. A coupling is the size of eQVzz/h, for the isotope's tabulated quadrupole moment Q (Stone, IAEA, INDC(NDS)-0833, 2021). A site's number counts its element's sites in the structure's order.", "Our tests had no ²H, and no ¹⁴N in a molecule. Where water or a CH₃, NH₃ or NH₄ group turns, a measured coupling is an average, and can be far smaller.", "The remaining notes are on the crystal's structure and ground state.", "In a crystal of molecules, the gap in r²SCAN+rVV10 was typically 35 to 45% narrower than by G₀W₀ in our tests."], "caution": "Some of these results are doubtful; see the notes after them.", "values": {"sites": {"C1": {"Vzz_1e21_V_per_m2": -2.86, "asymmetry": 0.16}, "C2": {"Vzz_1e21_V_per_m2": -2.73, "asymmetry": 0.51}, "C3": {"Vzz_1e21_V_per_m2": 2.39, "asymmetry": 0.79}, "H1": {"Vzz_1e21_V_per_m2": 2.81, "asymmetry": 0.08, "isotope": "2H", "quadrupole_coupling_size_MHz": 0.194, "highest_NQR_line_MHz": 0.15}, "H2": {"Vzz_1e21_V_per_m2": 2.45, "asymmetry": 0.16, "isotope": "2H", "quadrupole_coupling_size_MHz": 0.169, "highest_NQR_line_MHz": 0.134}, "H3": {"Vzz_1e21_V_per_m2": 2.75, "asymmetry": 0.16, "isotope": "2H", "quadrupole_coupling_size_MHz": 0.19, "highest_NQR_line_MHz": 0.15}, "H4": {"Vzz_1e21_V_per_m2": 2.48, "asymmetry": 0.25, "isotope": "2H", "quadrupole_coupling_size_MHz": 0.171, "highest_NQR_line_MHz": 0.139}, "H5": {"Vzz_1e21_V_per_m2": 2.82, "asymmetry": 0.05, "isotope": "2H", "quadrupole_coupling_size_MHz": 0.195, "highest_NQR_line_MHz": 0.149}, "O1": {"Vzz_1e21_V_per_m2": -21.3, "asymmetry": 0.93, "isotope": "17O", "quadrupole_coupling_size_MHz": 13.2, "highest_NQR_line_MHz": 3.53}, "O2": {"Vzz_1e21_V_per_m2": -21.1, "asymmetry": 0.93, "isotope": "17O", "quadrupole_coupling_size_MHz": 13.1, "highest_NQR_line_MHz": 3.5}, "O3": {"Vzz_1e21_V_per_m2": -14.8, "asymmetry": 0.32, "isotope": "17O", "quadrupole_coupling_size_MHz": 9.15, "highest_NQR_line_MHz": 2.69}, "O4": {"Vzz_1e21_V_per_m2": 21.7, "asymmetry": 0.61, "isotope": "17O", "quadrupole_coupling_size_MHz": 13.4, "highest_NQR_line_MHz": 3.79}, "O5": {"Vzz_1e21_V_per_m2": -21.3, "asymmetry": 0.95, "isotope": "17O", "quadrupole_coupling_size_MHz": 13.2, "highest_NQR_line_MHz": 3.52}, "N1": {"Vzz_1e21_V_per_m2": -9.45, "asymmetry": 0.67, "Vzz_axis": "at 35° to its shortest bond (to C)", "isotope": "14N", "quadrupole_coupling_size_MHz": 4.67, "highest_NQR_line_MHz": 4.28}, "N2": {"Vzz_1e21_V_per_m2": 1.12, "asymmetry": 0.6, "Vzz_axis": "towards a neighbouring N", "isotope": "14N", "quadrupole_coupling_size_MHz": 0.556, "highest_NQR_line_MHz": 0.5}, "N3": {"Vzz_1e21_V_per_m2": 3.12, "asymmetry": 0.82, "Vzz_axis": "at 90° to the line to its nearest atom, an H", "isotope": "14N", "quadrupole_coupling_size_MHz": 1.54, "highest_NQR_line_MHz": 1.48}, "N4": {"Vzz_1e21_V_per_m2": 5.31, "asymmetry": 0.58, "Vzz_axis": "at 76° to the line to its nearest atom, an H", "isotope": "14N", "quadrupole_coupling_size_MHz": 2.63, "highest_NQR_line_MHz": 2.35}, "N5": {"Vzz_1e21_V_per_m2": 9.32, "asymmetry": 0.95, "Vzz_axis": "towards a neighbouring N", "isotope": "14N", "quadrupole_coupling_size_MHz": 4.61, "highest_NQR_line_MHz": 4.55}, "N6": {"Vzz_1e21_V_per_m2": 9.75, "asymmetry": 0.48, "Vzz_axis": "at 19° to its shortest bond (to N)", "isotope": "14N", "quadrupole_coupling_size_MHz": 4.82, "highest_NQR_line_MHz": 4.19}, "N7": {"Vzz_1e21_V_per_m2": 1.1, "asymmetry": 0.54, "Vzz_axis": "at 27° to its shortest bond (to O)", "isotope": "14N", "quadrupole_coupling_size_MHz": 0.546, "highest_NQR_line_MHz": 0.482}}}, "structure": {"cell": {"a": 7.427, "b": 4.969, "c": 10.278, "beta": 95.83}, "sites": [["C", "2a", 0.1167, 0, 0.1642], ["C", "2a", 0.2753, 0.2248, 0.0362], ["C", "2a", 0.3448, 0.6037, 0.6884], ["H", "2a", 0.0515, 0.9449, 0.2494], ["H", "2a", 0.2449, 0.3783, 0.2234], ["H", "2a", 0.2418, 0.921, 0.8912], ["H", "2a", 0.3085, 0.7183, 0.489], ["H", "2a", 0.3537, 0.3767, 0.9931], ["O", "2a", 0.1023, 0.039, 0.6885], ["O", "2a", 0.12, 0.0843, 0.4796], ["O", "2a", 0.3114, 0.6369, 0.8011], ["O", "2a", 0.3407, 0.6057, 0.3351], ["O", "2a", 0.4976, 0.1832, 0.8246], ["N", "2a", 0.1183, 0.8527, 0.0589], ["N", "2a", 0.1586, 0.973, 0.5851], ["N", "2a", 0.2138, 0.2297, 0.1537], ["N", "2a", 0.2175, 0.9979, 0.9807], ["N", "2a", 0.2742, 0.7617, 0.582], ["N", "2a", 0.4593, 0.4254, 0.6357], ["N", "2a", 0.4638, 0.7385, 0.2864]], "relaxed_in": "r²SCAN+rVV10", "starting_structure": "a measured one from the Crystallography Open Database"}, "ground_state": {"method": "r²SCAN+rVV10", "program": "dft", "energy_above_hull_meV_per_atom": 502, "magnetic_order": "none"}, "notes_on_the_results": {"notes": ["By Löwdin's projections, N1's p orbital along the axis of Vzz holds 1.55 electrons, and the two across it 1.10 each on average; N5's p orbital along the axis of Vzz holds 1.04 electrons, and the two across it 1.45 each on average; N6's p orbital along the axis of Vzz holds 0.98 electrons, and the two across it 1.45 each on average. These counts move charge from anions to cations, so they compare only between sites with like neighbours, and to about 0.03 electron. In our tests such counts followed large changes of a gradient, but not always those of about 10%.", "Where the asymmetry is near 1, Vzz's sign and axis say little."]}, "run_times": {"this_property": ["r²SCAN+rVV10 single point with electric field gradients (40 atoms, 100 k-points): 23 s on 16 vCPUs (AMD EPYC).", "r²SCAN+rVV10 single point (40 atoms, 100 k-points): 36 s on 16 vCPUs (AMD EPYC).", "Together these used 16 vCPU-minutes."]}}